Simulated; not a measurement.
{"formula": "Ge(SO3)2", "space_group": "P2_1/c", "property": "large polarons", "method": {"name": "r²SCAN, by Fröhlich's model and Feynman's solution of it, from the band masses, the Born charges and the vibrations at Γ", "program": "dft", "known_error": "In our tests on six simple semiconductors and halides, the electrons' coupling lay within 20% of the value that follows from measurements in five (listed by Devreese, arXiv:cond-mat/0004497) and was half of it in CuCl (whose measured phonon we took from memory), and holes, edges of d or f bands and compounds of Pb, Bi or Po weren't tested."}, "notes": ["Masses are in electron masses, at the polar phonons' energy from each band edge, and α is the Fröhlich coupling. The model leaves out short-range forces, which can trap a carrier whatever its α.", "Here k is in the reciprocal vectors of the cell that is given.", "The remaining notes are on the crystal's structure and ground state.", "The gap in r²SCAN is typically 20 to 30% too narrow, by our tests."], "structure": {"cell": {"a": 4.907, "b": 6.643, "c": 8.67, "beta": 123.88}, "sites": [["Ge", "2a", 0, 0, 0], ["S", "4e", 0.32, 0.1866, 0.8086], ["O", "4e", 0.206, 0.0934, 0.2457], ["O", "4e", 0.2771, 0.1717, 0.9733], ["O", "4e", 0.3035, 0.7152, 0.5857]], "relaxed_in": "r²SCAN", "starting_structure": "a guess, made by putting other elements into another crystal's structure, and relaxing or resizing it with learned potentials"}, "values": {"electron_frohlich_coupling": 2.06, "electron_polaron_binding_meV": 162, "electron_polaron_mass_m_e": 0.98, "hole_frohlich_coupling": 7.26, "hole_polaron_binding_meV": null, "hole_polaron_mass_m_e": null, "mean_longitudinal_polar_phonon_meV": 77}, "ground_state": {"method": "r²SCAN", "program": "dft", "energy_above_hull_meV_per_atom": 32, "magnetic_order": "none"}, "notes_on_the_results": {"notes": ["ε∞ is 3.05 and ε₀ is 7.12, and 1/ε∞ − 1/ε₀, as a mean over directions, is 0.186. The longitudinal polar modes that screen most lie between 42 and 124 meV.", "Electrons, at Γ: the conductivity mass is 0.65, and α uses ⟨√m⟩² = 0.65. Summed over the polar modes, α is 2.06, and with a mean phonon of 77 meV the length √(ħ/2mω) is 8.7 Å. The polaron is bound by 162 meV, and its mass is 0.98.", "Holes, at a point near k = (0, 0.28, 0): the conductivity mass is 8.5, and α uses ⟨√m⟩² = 8.1. Summed over the polar modes, α is 7.26, and with a mean phonon of 77 meV the length √(ħ/2mω) is 2.5 Å. The polaron is bound by 656 meV, and its mass is 250. With the band's anisotropy, the coupling adds to the polaron's mass, to first order, as α = 9.53 would in a round band. By direction and band, the masses run from about 2.4 to 38 or more, so one mass stands for them only roughly. The polaron's binding and mass count as no value, since so strongly coupled a carrier may well trap itself and hop, which a large polaron's model doesn't describe. Many carriers would lie further from the edge than the band was followed, so the conductivity mass and the polaron's mass are rough. At 0.81 Å⁻¹ from this edge the band is still within 0.03 eV of it, so these carriers' values are rough.", "Each band within 0.12 eV of an edge is calculated out to 0.4 Å⁻¹ from it, and interpolated smoothly between the calculated directions. The conductivity mass is from the carriers' mean squared speed in those bands, by Boltzmann's weights. Their kT is set to two fifths of the phonons' energy, so that a parabolic band's current would be carried at that energy.", "For the coupling and the range of masses, a band is taken as a parabola in each direction, which understates α and the polaron's mass where it flattens further out. Where it doesn't reach the phonons' energy, the parabola is fitted where it comes nearest to that, and is rough. In the coupling, a split-off band counts by its Boltzmann factor at 300 K, or is left out if it's over 0.04 eV away and flat in some direction. A polaron's mass is the conductivity mass times the factor that Feynman's whole solution gives for the ellipsoid that best fits its band."]}, "run_times": {"this_property": ["r²SCAN DFPT Γ-point phonons, permittivity and Born charges with their ground state (18 atoms, 48 k-points, further k-points of its own for the field's response): 35 s on 16 vCPUs (AMD EPYC).", "r²SCAN single point with band energies, 2 runs (18 atoms, 48 k-points): 7 s (bands at 105 k-points) and 16 s (bands at 197 k-points) on 16 vCPUs.", "r²SCAN single point with band energies (18 atoms, 48 k-points, bands at 1 k-point): 5 s on 4 vCPUs (AMD EPYC).", "Together these used 16 vCPU-minutes."]}}